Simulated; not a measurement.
{"formula": "(VO)2(SeO3)2·5H2O", "space_group": "C2/c", "property": "relaxed structure and formation energy", "method": {"name": "r²SCAN+U+rVV10 (U = 1 eV on V)", "program": "dft", "known_error": "On molecular and organic crystals with hydrogen in our tests, none with a Hubbard U, it put 14 formation energies 0.1 eV per atom below their measured enthalpies, and made volumes 5% too small, on average. Its competing phases and elements may have used any of our builds. Put on one zero, their energies agreed within 0.13 meV per atom in nine of ten, but about one magnetic run in fifty ended in another state."}, "notes": ["The hull is built from a list of measured and predicted phases of these elements, in the same method. Most of those were relaxed by a learned potential and then loosely by DFT, which in a few left the potential's cell as it was.", "The energies of the metals with a U, and of O₂, F₂ and Cl₂, each have a shift that is fitted to measured formation enthalpies.", "The formation energy leaves out zero-point energy, which matters with so much hydrogen.", "A label such as H1 counts that element's sites, in the structure's order.", "The formation energy is relative to V's fitted energy, H₂ molecules, trigonal Se and O₂'s fitted energy.", "Our list of phases has no other structure of this formula, so none was compared.", "In our tests on six oxides and oxyhalides of Ti or V with one d electron, the gap in r²SCAN with a U was 0.1 to 0.7 eV too narrow in three, but about 0.8 too wide in the three whose measured gaps are only 0.1 to 0.2 eV.", "r²SCAN+U+rVV10 can choose the wrong magnetic order, or give one to a crystal that really has none.", "A U can give moments to a compound with one d electron that really has none, as it does the metal SrVO₃, and VO₂, whose ions really pair."], "caution": "Some of these results are doubtful; see the notes after them.", "values": {"formation_energy_eV_per_atom": -1.344, "energy_above_hull_meV_per_atom": 0, "band_gap_eV": 2.21, "gap_is_direct": false, "least_direct_gap_eV": 2.22, "density_g_per_cm3": 2.95, "volume_Å3_per_atom": 9.97, "magnetic_order": "antiferromagnetic", "kind_of_order_is_decided_in_this_method": true, "net_moment_μB_per_formula_unit": 0.0, "dimensions_of_bonding": 1, "is_polar": false, "nearest_neighbours_Å": {"H–O": 0.98, "V–O": 1.62, "Se–O": 1.68}, "neighbours": {"V": "6 O (1 at 1.62 and 5 at 1.95 to 2.22 Å) [VO₆ octahedron, uneven bonds, angles 79 to 103°]", "H1 and H2": "1 O at 0.99 to 1.00 Å, facing 1 O at 1.64 to 1.68 Å (O–H···O 164 to 172°)", "H3, H4 and H5": "1 O at 0.98 Å, facing 1 O at 1.76 to 1.86 Å (O–H···O 158 to 166°)", "Se": "3 O (1 at 1.68 and 2 at 1.72 Å) [SeO₃ trigonal pyramid]", "O1": "2 H at 0.98 Å (107° apart)", "O2 and O6": "2 H at 0.98 to 1.00 Å (107 to 108° apart) and 1 V at 2.03 to 2.22 Å", "O3": "1 V at 1.62 Å", "O4": "1 H at 1.68 Å (bonded to another atom), 1 Se at 1.72 Å and 1 V at 1.99 Å (Se–O–V 123°)", "O5 and O7": "1 Se at 1.68 to 1.72 Å and 1 V at 1.95 to 2.02 Å (Se–O–V 117 to 138°)"}, "lowest_mixture_of_other_formulas": [{"formula": "H2O", "space_group": "R-3", "share_of_atoms": 0.444, "formation_energy_eV_per_atom": -1.085, "structure_is_from": "the Materials Project"}, {"formula": "V(SeO3)2", "space_group": "P2_1/c", "share_of_atoms": 0.333, "formation_energy_eV_per_atom": -1.385, "structure_is_by_analogy": true}, {"formula": "VO(OH)2", "space_group": "C2/c", "share_of_atoms": 0.222, "formation_energy_eV_per_atom": -1.782, "structure_is_from": "the Materials Project"}], "energy_above_that_mixture_meV_per_atom": -5}, "measured": ["Measured at 120 K: a = 18.782 Å, b = 6.288 Å, c = 10.558 Å and β = 116.44° (Harrison, Acta Crystallographica C, 2010; COD 2017690). The relaxed volume is 3.5% smaller. In the measured cell, the relaxed fractional coordinates put every atom but H within 0.11 Å of its measured place, and every H within 0.27 Å. A measured place of H is often rough, above all where it was found with X-rays, which hardly see H and put it too near the atom that it is bonded to.", "Measured: volume 10.34 Å³/atom (120 K, diffraction)."], "structure": {"cell": {"a": 18.486, "b": 6.236, "c": 10.374, "beta": 115.77}, "sites": [["V", "8f", 0.1359, 0.1972, 0.1031], ["H", "8f", 0.0157, 0.3369, 0.8765], ["H", "8f", 0.0285, 0.1891, 0.5536], ["H", "8f", 0.0453, 0.3926, 0.2631], ["H", "8f", 0.1357, 0.0177, 0.8495], ["H", "8f", 0.1882, 0.2261, 0.8767], ["Se", "8f", 0.2004, 0.2912, 0.6093], ["O", "4e", 0, 0.4862, 0.25], ["O", "8f", 0.0232, 0.2138, 0.9423], ["O", "8f", 0.1177, 0.232, 0.2413], ["O", "8f", 0.1239, 0.1205, 0.5924], ["O", "8f", 0.1435, 0.4895, 0.0422], ["O", "8f", 0.1652, 0.1253, 0.9214], ["O", "8f", 0.2442, 0.342, 0.7907]], "relaxed_in": "r²SCAN+U+rVV10 (U = 1 eV on V)", "before_relaxation": {"source": "a measured one from the Crystallography Open Database", "space_group": "C2/c", "cell": {"a": 18.782, "b": 6.288, "c": 10.558, "beta": 116.44}, "sites": [["V", "8f", 0.1371, 0.2038, 0.1055], ["H", "8f", 0.0149, 0.316, 0.8927], ["H", "8f", 0.0208, 0.1901, 0.5588], ["H", "8f", 0.0378, 0.4115, 0.2702], ["H", "8f", 0.1346, 0.0576, 0.857], ["H", "8f", 0.1819, 0.2161, 0.8834], ["Se", "8f", 0.199, 0.2847, 0.6117], ["O", "4e", 0, 0.4909, 0.25], ["O", "8f", 0.0234, 0.2178, 0.9489], ["O", "8f", 0.12, 0.236, 0.2411], ["O", "8f", 0.1247, 0.1137, 0.595], ["O", "8f", 0.1434, 0.4976, 0.0472], ["O", "8f", 0.1617, 0.1385, 0.9211], ["O", "8f", 0.2444, 0.3322, 0.7904]]}}, "notes_on_the_results": {"notes": ["DFT reaches this structure both by itself and after a learned potential has taken the relaxation's first steps. No distortion of lower symmetry was looked for, except any that an order of spins or orbitals brings, so the crystal may be unstable against one.", "The lowest orders that were compared lie within 1 meV per magnetic atom of each other, so in this method the crystal would order only below about 10 K, if at all, unless other pairs of spins couple more strongly.", "Through its 6 O, V shares corners with 3 Se. Through its 3 O, Se shares corners with 3 V.", "The strongest bonds, judged by their lengths, form chains and separate H₂O groups, and the shortest contact between those is H–O at 1.64 Å. Between atoms other than H it is O–O at 2.63 Å.", "The relaxed crystal is itself among the listed phases, one from the Materials Project, and the Materials Project or the COD lists a sample in its space group.", "Occupations of the d shells' natural orbitals, out of 1 for each spin, with U = 1 eV on V: V, majority 0.98, 0.37, 0.28, 0.27, 0.24 and minority 0.32, 0.23, 0.22, 0.20, 0.08.", "The electrons with a U may settle in several states, and this is the lowest that a search found in this cell.", "The band gap is indirect, from the zone-boundary point k = (0.5, 0.5, −0.5) to Γ. The least direct gap lies at the zone-boundary point k = (0.5, 0.5, 0). Here k is in the reciprocal axes of the conventional cell."]}, "run_times": {"relaxation_and_ground_state": ["The learned potential PET-OMat, first guess at the structure, which DFT may not use (54 atoms): 22 s on 4 vCPUs (AMD EPYC).", "r²SCAN+U+rVV10 single point, 9 runs: from 7 s (54 atoms, 16 k-points, light settings) to 29 s (54 atoms, 24 k-points, spin-polarised) on 16 vCPUs, summing to 2.2 min.", "r²SCAN+U+rVV10 single point, 4 runs (54 atoms, spin-polarised): from 25 s (16 k-points, light settings) to 85 s (24 k-points) on 4 vCPUs, summing to 3.6 min.", "r²SCAN+U+rVV10 single point, 5 runs (spin-polarised, light settings): from 3 s (54 atoms, 24 k-points) to 4 s (108 atoms, 12 k-points) on one H100 GPU, summing to 19 s.", "r²SCAN+U+rVV10 search for the lowest filling of the orbitals, 3 runs (54 atoms, 9 k-points, spin-polarised, light settings): 13 to 47 s each on 16 vCPUs (AMD EPYC), summing to 1.8 min.", "r²SCAN+U+rVV10 relaxation, 4 runs (54 atoms, spin-polarised): from 5 s (72 k-points, 2 steps) to 8 s (24 k-points, 12 steps) on one H100 GPU, summing to 27 s.", "r²SCAN+U+rVV10 relaxation (54 atoms, 72 k-points, spin-polarised, 2 steps): 25 s on 16 vCPUs (AMD EPYC).", "r²SCAN+U+rVV10 single point with band energies (54 atoms, 72 k-points, bands at 102 k-points, spin-polarised): 66 s on 16 vCPUs (AMD EPYC).", "r²SCAN+U+rVV10 single point with band energies, 2 runs (54 atoms, 72 k-points, spin-polarised): 5 s (bands at 30 k-points) and 6 s (bands at 110 k-points) on one H100 GPU.", "Together these used 1.7 vCPU-hours and 56 s of an H100."]}}